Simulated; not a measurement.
{"material": "amorphous SiO₂/largely crystalline HfO₂ with an oxide layer of 50% Ce and 50% Te", "family": "dipole layers between amorphous silica and largely crystalline hafnia", "design": {"dopant": "Ce", "codopant": "Te", "share": 50}, "added_cations_1e14_per_cm2": {"Ce": 3.63, "Te": 3.63}, "method": "Learned potentials made this structure. NEP89 quenched the two films, and PET-MAD relaxed them, and then, with every mass set to 25 u, melted the middle of the stack at 5000 K, held it at 3200 K for 4.5 ps, cooled it to 1400 K in 9 ps and then to 100 K, and relaxed it. r²SCAN at 500 eV (PAW, Γ point, dipole correction) then relaxed it for up to 12 steps, towards 0.12 eV/Å. Atoms tagged 0 stayed where the potentials put them, and those tagged 2 moved as one body. The undoped stacks' and crystalline oxides' values were calculated beforehand in the DFT code, with the same PAW files. A threshold shift is the vacuum step of a blank, which is the same stack with a layer of HfO₂, less this stack's.", "check_against_measurements": "This method missed its check: for six elements, differences between mean shifts were 0.32 V off, where 0.25 was allowed and predicting no change gives 0.44. That supports a large change's direction, and not its size. The other quantities are unchecked. No measured shift was compared for Ce. No measured shift was compared for Te.", "limits": "There is no silicon channel, gate metal or fixed charge, and the layer was put at the interface by hand. The potentials have no explicit long-range electrostatics. PET-MAD's energies favour large dipoles more than r²SCAN's do, so it probably exaggerates differences between layers. The slab's free faces can set its gap. The melt's height is fixed by an assumed volume for each oxide, which the added thickness mostly repeats.", "note": "This is one small glass. Its step scatters from glass to glass by 0.6 to 1.2 V, depending on the layer, so only the mean of many is a prediction. A state's shares are as the DFT code divides it among the atoms, and another division would give other shares.", "zero_of_the_shifts": "The blank only adds HfO₂ to HfO₂, which should shift nothing, yet its vacuum step lies 0.26 ± 0.05 V from that of the stack with no layer, for an unknown cause. So the zero of these shifts is unsure by about that much, and those from the blank were mostly more negative than the measured ones.", "threshold_shift_of_all_cells_V": {"mean": -0.607, "standard_error": 0.07, "cells": 121, "mean_from_the_stack_with_no_layer": -0.352}, "r2SCAN": {"vacuum_step_hafnia_less_silica_eV": -2.712, "slab_gap_eV": 1.125, "highest_filled_state_shares": {"O": 0.93, "Si": 0.03, "Hf": 0.0, "Ce": 0.03, "Te": 0.0}, "lowest_empty_state_shares": {"O": 0.05, "Si": 0.0, "Hf": 0.0, "Ce": 0.94, "Te": 0.0}, "threshold_shift_V": 1.567, "largest_force_left_eV_per_angstrom": 0.079, "dopants": {"Ce": {"effective_coordination_number": 4.77, "oxygen_bond_angstrom": 2.208, "share_of_its_oxygens_on_Si": 0.6, "share_of_its_oxygens_on_Hf": 0.5}, "Te": {"effective_coordination_number": 3.2, "oxygen_bond_angstrom": 1.903, "share_of_its_oxygens_on_Si": 0.33, "share_of_its_oxygens_on_Hf": 0.58}}, "Si_O_Si_bridges": 39, "oxygens_on_one_Si": 18, "O_O_bonds": 0}, "structure_from_the_learned_potentials": {"cell_angstrom": [10.5, 10.5, 30.0], "elements": "O O O O O O O O O Si O O Si Si O Si Si Si O O O O O O O Si O O O O O Si O O O O O O O O O O Si Si Si O Si O O O Si O O O Si Si O O Si Si Si O Si O Si Si O O Si O Si Si O Hf O O Hf Hf Hf O O Hf Hf O O O O Hf O O O O Hf Hf Hf Hf Hf O O O O Hf Hf O O O Hf O Hf O O O Hf Hf O O Hf O O Hf O Hf O O O Hf Hf O O O O O O Hf O O O O O O O O O O Ce Te O Te O O Ce O Ce O Ce O O O O O O O Te O O O Te O", "tags": "011011101101010001010010001001110010000111001101111111010001000001001111211122121221111211221111112221122222122211212222221212211111221222121111111111111111111111111111", "positions_angstrom": [[2.528, 2.356, 7.855], [1.191, 3.338, 15.919], [8.914, 10.298, 10.878], [9.384, 2.866, 5.582], [5.414, 3.052, 19.062], [7.102, 1.096, 14.008], [1.846, 5.465, 19.06], [5.701, 1.542, 8.24], [3.913, 2.12, 10.227], [2.08, 8.261, 9.89], [9.777, 0.232, 5.852], [1.93, 7.028, 10.947], [1.121, 2.605, 8.629], [9.089, 1.484, 17.596], [4.651, 5.591, 5.312], [5.046, 5.304, 8.466], [5.757, 1.38, 6.627], [9.808, 9.415, 9.872], [10.267, 6.33, 7.667], [7.072, 8.009, 20.798], [6.161, 8.542, 7.97], [0.676, 4.146, 8.472], [10.493, 1.098, 16.966], [8.3, 8.687, 6.3], [2.06, 7.514, 8.453], [2.782, 2.344, 6.236], [4.867, 10.18, 12.417], [6.246, 7.569, 5.527], [6.214, 5.723, 7.434], [9.631, 7.842, 10.27], [0.947, 9.446, 9.998], [8.969, 4.596, 14.594], [2.756, 3.814, 5.548], [6.211, 10.37, 6.153], [6.441, 1.819, 10.704], [10.495, 1.789, 7.787], [9.468, 9.701, 8.306], [2.093, 6.323, 6.143], [4.251, 1.66, 6.014], [3.399, 9.078, 10.412], [1.277, 2.159, 10.15], [6.289, 8.866, 10.568], [6.706, 8.83, 6.473], [8.045, 3.649, 6.168], [3.408, 9.796, 11.893], [5.591, 6.634, 13.244], [3.29, 5.213, 6.131], [3.802, 3.484, 17.268], [8.814, 5.503, 15.992], [4.884, 6.661, 9.389], [2.576, 2.037, 11.12], [5.504, 3.995, 9.323], [7.802, 1.412, 16.637], [8.705, 3.052, 14.977], [1.117, 7.121, 7.182], [4.499, 3.354, 15.787], [1.428, 1.684, 5.587], [7.371, 4.934, 5.34], [9.78, 4.975, 8.434], [7.388, 2.119, 15.189], [6.162, 5.963, 5.829], [6.855, 2.518, 6.192], [9.676, 9.382, 6.735], [8.59, 4.231, 7.608], [10.389, 1.69, 6.156], [6.107, 7.786, 9.388], [3.717, 4.89, 7.661], [0.492, 8.458, 6.49], [7.175, 6.459, 13.228], [9.332, 5.267, 9.966], [5.391, 2.387, 9.608], [8.588, 6.641, 10.399], [3.607, 9.051, 24.688], [3.606, 4.219, 19.226], [0.066, 2.802, 20.762], [8.812, 8.388, 19.063], [1.858, 2.65, 24.258], [1.859, 7.9, 24.255], [0.164, 4.311, 19.381], [7.11, 6.61, 24.624], [3.521, 2.217, 15.132], [3.607, 5.236, 23.157], [5.358, 7.899, 24.256], [3.759, 10.09, 17.241], [9.007, 5.532, 19.026], [6.742, 9.3, 17.125], [7.096, 5.51, 20.932], [0.112, 10.486, 23.157], [7.846, 7.595, 14.284], [6.095, 6.42, 16.116], [0.106, 3.801, 24.681], [5.357, 9.366, 22.868], [1.834, 1.614, 20.554], [5.417, 1.69, 20.571], [5.312, 6.886, 20.558], [0.195, 9.324, 19.188], [4.387, 6.773, 14.847], [5.299, 8.305, 19.061], [0.109, 6.612, 24.624], [3.609, 1.361, 24.63], [1.859, 4.115, 22.866], [7.017, 9.429, 19.295], [3.662, 9.511, 19.364], [8.86, 9.37, 22.864], [1.86, 1.388, 22.676], [8.861, 6.641, 22.67], [8.858, 2.648, 24.251], [0.109, 9.053, 24.682], [8.893, 1.592, 20.602], [7.105, 3.799, 24.677], [5.355, 1.387, 22.67], [7.109, 1.36, 24.621], [8.838, 6.926, 20.55], [1.936, 6.888, 20.563], [5.358, 6.638, 22.672], [0.514, 7.99, 14.634], [5.356, 2.649, 24.251], [8.858, 4.118, 22.863], [8.864, 1.39, 22.668], [0.108, 5.235, 23.156], [1.861, 6.637, 22.672], [7.108, 10.483, 23.155], [8.798, 0.412, 18.846], [3.608, 3.802, 24.683], [5.203, 5.577, 18.972], [7.107, 5.235, 23.156], [3.608, 10.484, 23.161], [0.124, 5.468, 21.033], [0.141, 7.964, 20.713], [10.389, 4.805, 13.876], [3.603, 5.473, 20.993], [3.565, 2.762, 20.673], [1.861, 9.364, 22.864], [8.86, 7.902, 24.252], [7.212, 0.23, 20.992], [3.608, 6.61, 24.628], [0.108, 1.36, 24.627], [5.356, 4.116, 22.861], [3.567, 0.266, 21.004], [7.109, 9.051, 24.681], [6.084, 3.025, 15.713], [0.246, 8.688, 17.218], [1.858, 0.334, 18.981], [7.275, 2.769, 20.652], [2.074, 1.796, 16.928], [1.28, 7.369, 12.767], [2.583, 6.244, 13.599], [7.822, 7.176, 16.15], [2.486, 0.627, 11.891], [7.991, 6.686, 11.882], [7.058, 4.326, 19.014], [4.956, 8.745, 15.02], [6.896, 0.075, 11.788], [0.084, 0.217, 20.926], [1.96, 4.009, 14.068], [2.464, 3.212, 12.227], [7.412, 6.824, 9.361], [9.13, 2.871, 18.532], [1.999, 8.323, 19.079], [5.425, 0.327, 19.155], [3.631, 8.032, 20.902], [1.749, 2.965, 18.881], [5.353, 10.167, 16.143], [4.111, 4.744, 15.041], [7.65, 5.0, 13.734], [2.597, 8.804, 12.977], [1.598, 8.824, 15.912], [2.812, 7.4, 16.131]]}, "structure_after_r2SCAN": {"cell_angstrom": [10.5, 10.5, 30.0], "elements": "O O O O O O O O O Si O O Si Si O Si Si Si O O O O O O O Si O O O O O Si O O O O O O O O O O Si Si Si O Si O O O Si O O O Si Si O O Si Si Si O Si O Si Si O O Si O Si Si O Hf O O Hf Hf Hf O O Hf Hf O O O O Hf O O O O Hf Hf Hf Hf Hf O O O O Hf Hf O O O Hf O Hf O O O Hf Hf O O Hf O O Hf O Hf O O O Hf Hf O O O O O O Hf O O O O O O O O O O Ce Te O Te O O Ce O Ce O Ce O O O O O O O Te O O O Te O", "tags": "011011101101010001010010001001110010000111001101111111010001000001001111211122121221111211221111112221122222122211212222221212211111221222121111111111111111111111111111", "positions_angstrom": [[2.528, 2.356, 7.855], [1.535, 2.949, 16.129], [8.973, 10.259, 10.885], [9.384, 2.866, 5.582], [5.918, 2.322, 19.067], [7.317, 0.458, 14.14], [2.381, 4.763, 19.097], [5.701, 1.542, 8.24], [3.938, 2.066, 10.245], [2.115, 8.253, 9.878], [9.777, 0.232, 5.852], [2.003, 6.98, 10.9], [1.121, 2.605, 8.629], [9.515, 0.871, 17.583], [4.651, 5.591, 5.312], [5.046, 5.304, 8.466], [5.757, 1.38, 6.627], [9.856, 9.399, 9.853], [10.267, 6.33, 7.667], [7.588, 7.282, 20.832], [6.161, 8.542, 7.97], [0.676, 4.146, 8.472], [10.874, 0.518, 16.84], [8.3, 8.687, 6.3], [2.06, 7.514, 8.453], [2.782, 2.344, 6.236], [4.888, 10.102, 12.468], [6.246, 7.569, 5.527], [6.214, 5.723, 7.434], [9.684, 7.82, 10.214], [0.99, 9.438, 9.99], [9.118, 4.111, 14.54], [2.756, 3.814, 5.548], [6.211, 10.37, 6.153], [6.458, 1.807, 10.715], [10.495, 1.789, 7.787], [9.468, 9.701, 8.306], [2.093, 6.323, 6.143], [4.251, 1.66, 6.014], [3.445, 9.044, 10.406], [1.299, 2.133, 10.152], [6.292, 8.816, 10.567], [6.706, 8.83, 6.473], [8.045, 3.649, 6.168], [3.45, 9.71, 11.907], [5.868, 6.256, 13.239], [3.29, 5.213, 6.131], [4.256, 2.961, 17.258], [8.798, 4.8, 16.022], [4.879, 6.657, 9.386], [2.596, 1.943, 11.111], [5.488, 3.988, 9.331], [8.179, 1.06, 16.687], [8.91, 2.524, 14.706], [1.117, 7.121, 7.182], [4.797, 2.904, 15.719], [1.428, 1.684, 5.587], [7.371, 4.934, 5.34], [9.78, 4.975, 8.434], [7.669, 1.597, 15.18], [6.162, 5.963, 5.829], [6.855, 2.518, 6.192], [9.676, 9.382, 6.735], [8.59, 4.231, 7.608], [10.389, 1.69, 6.156], [6.113, 7.755, 9.373], [3.717, 4.89, 7.661], [0.492, 8.458, 6.49], [7.456, 6.148, 13.245], [9.354, 5.241, 9.974], [5.412, 2.377, 9.615], [8.649, 6.629, 10.41], [4.144, 8.296, 24.715], [4.151, 3.51, 19.263], [0.596, 2.072, 20.788], [9.33, 7.704, 19.136], [2.395, 1.895, 24.285], [2.396, 7.144, 24.282], [0.704, 3.608, 19.41], [7.647, 5.855, 24.651], [3.771, 1.779, 15.11], [4.144, 4.48, 23.184], [5.895, 7.143, 24.283], [4.222, 9.422, 17.309], [9.533, 4.825, 19.063], [7.187, 8.717, 17.092], [7.643, 4.767, 20.965], [0.648, 9.73, 23.184], [8.101, 7.095, 14.489], [6.214, 5.904, 16.137], [0.643, 3.046, 24.708], [5.894, 8.61, 22.895], [2.366, 0.89, 20.573], [5.934, 0.966, 20.596], [5.849, 6.164, 20.587], [0.729, 8.612, 19.258], [4.65, 6.358, 14.809], [5.836, 7.588, 19.076], [0.646, 5.856, 24.651], [4.146, 0.606, 24.657], [2.396, 3.359, 22.893], [7.537, 8.725, 19.326], [4.175, 8.787, 19.359], [9.397, 8.614, 22.891], [2.397, 0.633, 22.703], [9.398, 5.885, 22.697], [9.395, 1.893, 24.278], [0.646, 8.297, 24.709], [9.429, 0.862, 20.625], [7.642, 3.044, 24.704], [5.892, 0.631, 22.697], [7.646, 0.604, 24.648], [9.362, 6.21, 20.588], [2.466, 6.164, 20.596], [5.895, 5.882, 22.699], [0.79, 7.662, 14.668], [5.893, 1.894, 24.278], [9.394, 3.362, 22.89], [9.401, 0.634, 22.695], [0.644, 4.479, 23.183], [2.398, 5.881, 22.699], [7.645, 9.728, 23.182], [9.238, -0.238, 18.8], [4.145, 3.047, 24.71], [5.778, 4.853, 19.01], [7.644, 4.479, 23.182], [4.145, 9.729, 23.188], [0.663, 4.729, 21.067], [0.67, 7.223, 20.769], [10.606, 4.443, 14.032], [4.15, 4.739, 21.022], [4.099, 2.031, 20.709], [2.398, 8.608, 22.891], [9.396, 7.146, 24.279], [7.756, -0.512, 21.017], [4.145, 5.854, 24.654], [0.645, 0.605, 24.654], [5.893, 3.36, 22.888], [4.081, -0.473, 21.015], [7.646, 8.295, 24.708], [6.371, 2.543, 15.602], [0.675, 8.119, 17.285], [2.313, -0.359, 18.995], [7.796, 2.031, 20.665], [2.44, 1.293, 16.887], [1.489, 7.113, 12.752], [2.842, 5.966, 13.496], [7.956, 6.546, 16.289], [2.503, 0.532, 11.892], [8.218, 6.68, 11.96], [7.606, 3.58, 19.049], [5.304, 8.303, 15.018], [6.931, -0.008, 11.741], [0.577, -0.517, 20.956], [2.147, 3.765, 14.179], [2.503, 3.076, 12.285], [7.408, 6.784, 9.442], [9.673, 2.198, 18.586], [2.505, 7.606, 19.118], [5.946, -0.381, 19.184], [4.167, 7.298, 20.912], [2.303, 2.268, 18.936], [5.77, 9.642, 16.196], [4.356, 4.303, 15.002], [7.955, 4.638, 13.546], [2.662, 8.648, 12.959], [1.923, 8.396, 15.932], [3.078, 6.926, 16.072]]}, "run_times": ["melt and quench of 2 cells with the learned potential PET-MAD, 64 runs (168 atoms): 3,313 to 7,117 s each on 4 vCPUs (AMD EPYC).", "r²SCAN relaxation, 127 runs (168 atoms): 425 to 18,325 s each on 16 vCPUs (AMD EPYC, Intel Xeon).", "HSE06 single point, 4 runs (168 atoms): 764 to 3,109 s each on 16 vCPUs (AMD EPYC, Intel Xeon)."]}